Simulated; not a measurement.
{"formula": "TlBa2PrCu2O7", "space_group": "P4/mmm", "property": "band gap and magnetic moments under pressure", "method": {"name": "r²SCAN, from cells of slightly less and more volume with the shape and atoms relaxed, at 0 K", "program": "our DFT code", "known_error": "In our tests of r²SCAN on nine mostly stiff crystals without moments, the gap's dE/d ln V was on average 1.0 eV from the measured one and its dE/dP 7 meV per GPa, though a soft crystal's error per GPa can be many times that, and those tests say nothing of a magnet's slopes; none of those tests used our PAW files with 4f in the core."}, "notes": ["With 4f held in the core, the band edges are those of the other electrons, and the real crystal may have a 4f level between them.", "The slopes leave out spin–orbit coupling, which can change them.", "The remaining notes are on the crystal's structure and ground state.", "Pr is calculated as trivalent, with its 4f electrons held in the core, so their moment and levels are left out. Its PAW file is pslibrary's, regenerated with an added f projector that was set by agreement with VASP.", "Pr's filled 4f level can really lie above the anions' bands, and narrow the gap greatly.", "The ground state's values with spin–orbit coupling are our DFT code's without it, plus the changes that VASP finds in r²SCAN, since our DFT code can't add it with our PAW files that hold 4f electrons in the core.", "r²SCAN can choose the wrong magnetic order, or give one to a crystal that really has none."], "caution": "Some of these results are doubtful; see the notes after them.", "values": {"gap_slope_with_pressure_meV_per_GPa": 1.8, "gap_slope_with_log_volume_eV": -0.19, "least_direct_gap_slope_with_log_volume_eV": -2.84, "log_moment_slope_with_log_volume": 0.09, "hydrostatic_bulk_modulus_GPa": 111}, "structure": {"cell": {"a": 3.892, "c": 12.68}, "sites": [["Tl", "1a", 0, 0, 0], ["Ba", "2h", 0.5, 0.5, 0.2034], ["Pr", "1d", 0.5, 0.5, 0.5], ["Cu", "2g", 0, 0, 0.3638], ["O", "1c", 0.5, 0.5, 0], ["O", "2g", 0, 0, 0.1636], ["O", "4i", 0, 0.5, 0.3771]], "relaxed_in": "r²SCAN", "starting_structure": "a calculated one from the Open Quantum Materials Database"}, "ground_state": {"method": "r²SCAN", "program": "our DFT code", "energy_above_hull_meV_per_atom": 0, "band_gap_eV": 0.36, "band_gap_with_spin_orbit_eV": 0.34, "magnetic_order_without_4f_moments": "antiferromagnetic"}, "notes_on_the_results": {"notes": ["With 1% less and more volume (steps of 0.01 in ln V), and the shape and atoms relaxed, in the same magnetic order, the pressure changes by +1.13 and −1.08 GPa, which is a bulk modulus of 111 GPa. Each 1% of volume changes a by 0.26% and c by 0.47%.", "The r²SCAN gap changes by +2 meV when squeezed and by −2 meV when stretched, so dE/d ln V is −0.19 eV and dE/dP is 1.8 meV per GPa.", "The least direct gap changes by +29 meV when squeezed and by −28 meV when stretched, so its dE/d ln V is −2.84 eV and its dE/dP is 25.7 meV per GPa.", "The integral of the spin density's size, which is 0.10 μB per atom, changes by −0.09% when squeezed and by +0.09% when stretched, so d ln m/d ln V is 0.09.", "A slope of under 1 eV in the volume is within the method's error, so even its sign is unsure.", "The remaining notes are on the crystal's structure and ground state.", "Without a U, the gap in r²SCAN of a compound with moments on an open d shell can be several times too narrow."]}, "run_times": {"this_property": ["Our DFT code, r²SCAN relaxation in a fixed cell, 5 runs (26 atoms, 100 k-points, spin-polarised): from 24 s (2 steps) to 64 s (5 steps) on 16 vCPUs (AMD EPYC), summing to 3.1 min.", "Our DFT code, r²SCAN single point with band energies, 3 runs (26 atoms, 100 k-points, bands at 18 k-points, spin-polarised): 20 to 23 s each on 16 vCPUs (AMD EPYC), summing to 64 s.", "Together these used 67 vCPU-minutes."]}}